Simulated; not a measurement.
{"formula": "Ca6Zn2O", "space_group": "P2_1/c", "property": "magnetic ground state among collinear orders", "method": {"name": "r²SCAN", "program": "dft", "known_error": "On metals with no moment on V to Ni or in an f shell in our tests, it told rightly whether a magnet has a net moment or is an antiferromagnet in 4 of 7, gave moments to 7 of 18 that have no magnetic order, and made weak magnets' moments several times too large. Its competing phases and elements may have used one too. Put on one zero, their energies agreed within 0.13 meV per atom in nine of ten, but about one magnetic run in fifty ended in another state."}, "notes": ["The moments are spins alone, and a site's is that within a sphere whose radius is about 0.4 of its atom's shortest bond."], "caution": "Some of these results are doubtful; see the notes after them.", "structure": {"cell": {"a": 6.774, "b": 7.314, "c": 11.9, "beta": 123.17}, "sites": [["Ca", "4e", 0.1353, 0.0215, 0.2359], ["Ca", "4e", 0.2205, 0.7083, 0.0482], ["Ca", "4e", 0.3437, 0.1794, 0.0474], ["Zn", "4e", 0.2834, 0.0843, 0.7505], ["O", "2a", 0, 0, 0]], "relaxed_in": "r²SCAN", "starting_structure": "a calculated one from the Alexandria database"}, "values": {"magnetic_order": "ferromagnetic", "kind_of_order_is_decided_in_this_method": false, "net_moment_μB_per_formula_unit": 0.07, "magnetisation_T": 0.003, "site_moments_μB": {"Zn": 0.07}, "spin_polarisation_at_fermi_level_percent": -6, "list_of_orders": [{"order": "parallel spins", "energy_meV_per_magnetic_atom": 0}, {"order": "no moments", "energy_meV_per_magnetic_atom": 19.7}]}, "ground_state": {"method": "r²SCAN", "program": "dft", "energy_above_hull_meV_per_atom": 64}, "notes_on_the_results": {"notes": ["By their coarse meshes of k-points, the list's energies can be several meV off.", "The polarisation is averaged over about 0.1 eV, and is negative since it favours the minority spin.", "The magnetic order is undecided, since no order with opposed spins was tried. The values are for parallel spins. DFT often gives a metal weak moments that the real one lacks, so this one's may not be real.", "This is the lowest state found from two collinear starts. The list's distances and energies, per Zn, are from rougher runs with fewer k-points, on the structure relaxed from parallel spins. With the two compared states relaxed and with the full k-points, the best other state lies 12.6 meV per Zn higher."]}}